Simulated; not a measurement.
{"formula": "Ba2GeN2", "space_group": "Cmce", "property": "electric field gradients and quadrupole couplings", "method": {"name": "r²SCAN", "program": "dft", "known_error": "In our tests on 74 crystals, 83 quadrupole couplings of various elements lay typically 10% from the measured ones, and within 25% four times in five, though small ones can be far off."}, "notes": ["The gradients are for atoms at rest. Vzz is the tensor's principal value of largest size. A coupling is the size of eQVzz/h, for the isotope's tabulated quadrupole moment Q (Stone, IAEA, INDC(NDS)-0833, 2021). A site's number counts its element's sites in the structure's order."], "caution": "Some of these results are doubtful; see the notes after them.", "values": {"sites": {"Ba1": {"Vzz_1e21_V_per_m2": -9.09, "asymmetry": 0.94, "isotope": "137Ba", "quadrupole_coupling_size_MHz": 51.9, "highest_NQR_line_MHz": 29.5}, "Ba2": {"Vzz_1e21_V_per_m2": 9.28, "asymmetry": 0.5, "isotope": "137Ba", "quadrupole_coupling_size_MHz": 52.9, "highest_NQR_line_MHz": 27.6}, "Ge": {"Vzz_1e21_V_per_m2": 20.6, "asymmetry": 0.21, "isotope": "73Ge", "quadrupole_coupling_size_MHz": 97.7, "highest_NQR_line_MHz": 16.2}, "N1": {"Vzz_1e21_V_per_m2": -4.29, "asymmetry": 0.25, "Vzz_axis": "at 88° to its shortest bond (to Ge)", "isotope": "14N", "quadrupole_coupling_size_MHz": 2.12, "highest_NQR_line_MHz": 1.72}, "N2": {"Vzz_1e21_V_per_m2": -4.07, "asymmetry": 0.56, "Vzz_axis": "at 87° to its shortest bond (to Ge)", "isotope": "14N", "quadrupole_coupling_size_MHz": 2.01, "highest_NQR_line_MHz": 1.79}}}, "structure": {"cell": {"a": 5.857, "b": 11.849, "c": 12.926}, "sites": [["Ba", "8f", 0, 0.0486, 0.1438], ["Ba", "8f", 0, 0.1453, 0.5628], ["Ge", "8f", 0, 0.2415, 0.3275], ["N", "8f", 0, 0.0876, 0.3596], ["N", "8f", 0, 0.164, 0.9416]], "relaxed_in": "r²SCAN", "starting_structure": "a guess, made by putting other elements into another crystal's structure, and relaxing or resizing it with learned potentials"}, "ground_state": {"method": "r²SCAN", "program": "dft", "energy_above_hull_meV_per_atom": 38, "magnetic_order": "none"}, "notes_on_the_results": {"notes": ["By Löwdin's projections, N1's p orbital along the axis of Vzz holds 1.51 electrons, and the two across it 1.34 each on average; N2's p orbital along the axis of Vzz holds 1.51 electrons, and the two across it 1.35 each on average. These counts move charge from anions to cations, so they compare only between sites with like neighbours, and to about 0.03 electron. In our tests an imbalance of under 0.2 electron followed the gradient poorly.", "At Ba1, Ba2 and Ge, a coarser mesh of k-points may change the gradient by up to a quarter, or by 0.04 × 10²¹ V/m² where it is small.", "Where the asymmetry is near 1, Vzz's sign and axis say little.", "The remaining notes are on the crystal's structure and ground state.", "The ground state's bands, in r²SCAN, touch or overlap only slightly, and that functional can close a real gap."]}, "run_times": {"this_property": ["r²SCAN single point with electric field gradients, 2 runs (20 atoms): 18 s (240 k-points) and 23 s (432 k-points) on 16 vCPUs (AMD EPYC).", "r²SCAN single point (20 atoms, 240 k-points): 22 s on 16 vCPUs (AMD EPYC).", "Together these used 17 vCPU-minutes."]}}